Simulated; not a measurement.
{"formula": "FeB", "space_group": "Pnma", "property": "the elastic constants, and the bulk, shear and Young's moduli", "method": {"name": "small strains, starting from the crystal as relaxed in revPBE", "program": "our DFT code", "run_in": "revPBE", "as_run": ["Our DFT code strained the relaxed crystal, in revPBE."], "in_general": "The cell is strained slightly along each independent direction, its atoms are relaxed, and the elastic constants are read from the stresses, in the ground state's own method and magnetic order. The moduli are Hill's means for a dense polycrystal at 0 K. They say how a perfect crystal gives at first, and nothing of when it yields or breaks. Our DFT code, VASP or ABINIT gives the forces and stresses, and our own scripts fit the constants to them. Outside our DFT code they also relax the atoms, and they correct VASP's stress for its cutoff."}, "notes": ["Our DFT code strained the relaxed crystal, in revPBE."], "structure": {"cell": {"a": 5.446, "b": 2.955, "c": 4.011}, "sites": [["Fe", "4c", 0.1779, 0.25, 0.1203], ["B", "4c", 0.0346, 0.25, 0.6189]], "relaxed_in": "revPBE", "starting_structure": "a measured one from the Crystallography Open Database"}, "values": {"bulk_modulus_in_GPa": 273, "shear_modulus_in_GPa": 139, "Young's_modulus_in_GPa": 356}, "notes_on_the_results": {"notes": ["Elastic constants in GPa (atoms relaxed under strains of about 2%, x along a and y in the plane of a and b): C₁₁ = 362, C₁₂ = 230, C₁₃ = 173, C₂₂ = 431, C₂₃ = 191, C₃₃ = 485, C₄₄ = 201, C₅₅ = 117, C₆₆ = 187.", "A polycrystal, by Hill's mean: bulk modulus 273 GPa, shear modulus 139 GPa, Young's modulus 356 GPa, Poisson's ratio 0.28."]}, "run_times": {"this_calculation": ["Our DFT code, revPBE relaxation in a fixed cell for the elastic constants, 7 runs (8 atoms, 5,083 k-points, spin-polarised): from 15 s (1 step) to 3.9 min (5 steps) on 16 vCPUs, summing to 13 min."]}}